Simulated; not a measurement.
{"formula": "Sr3La4Se8", "space_group": "C2/m", "property": "plasma frequency and Fermi velocity", "method": {"name": "r²SCAN+rVV10", "program": "The DFT code and BoltzTraP2 26.3.1", "known_error": "In our tests on 28 metals, its plasma frequencies missed the measured ones by 13% in the median and were mostly too high, most of all in the magnets Fe and FeSn, at 1.7 and 2.6 times the measured."}, "notes": ["BoltzTraP2 interpolated the bands from 366 irreducible k-points. The sums over the Fermi surface are at 300 K, without spin–orbit coupling. The plasma frequency is Drude's, unscreened. All electrons are taken to have one mean free path λ, which isn't calculated. Correlations that make electrons heavier are left out."], "structure": {"cell": {"a": 12.24, "b": 12.26, "c": 8.661, "beta": 134.78}, "sites": [["Sr", "2a", 0, 0, 0], ["Sr", "4e", 0.25, 0.25, 0], ["La", "2b", 0, 0.5, 0], ["La", "2d", 0, 0.5, 0.5], ["La", "4f", 0.25, 0.25, 0.5], ["Se", "4g", 0, 0.2512, 0], ["Se", "4h", 0, 0.2531, 0.5], ["Se", "4i", 0.2536, 0, 0.5041], ["Se", "4i", 0.2596, 0, 0.0115]], "relaxed_in": "r²SCAN+rVV10", "starting_structure": "a calculated one from the Alexandria database"}, "values": {"plasma_frequency_eV": 2.9, "rms_fermi_velocity_1e5_m_per_s": 5.78, "resistivity_times_mean_free_path_1e-16_ohm_m2": 34.2, "lowest_plasma_frequency_eV": 2.61, "highest_plasma_frequency_eV": 3.1, "resistivity_times_mean_free_path_along_best_axis_1e-16_ohm_m2": 30.2, "resistivity_times_mean_free_path_along_worst_axis_1e-16_ohm_m2": 40.6}, "ground_state": {"method": "r²SCAN+rVV10", "program": "dft", "energy_above_hull_meV_per_atom": 69, "magnetic_order": "none"}, "notes_on_the_results": {"notes": ["The plasma frequency is 3.10 eV normal to the ab plane, 2.97 along b and 2.61 along a, with a root mean square of 2.90. On their own k-mesh, these sums have 0.30 states per eV and atom at the Fermi level.", "The resistivity times λ is 30.2 × 10⁻¹⁶ Ω m² normal to the ab plane, 33.3 along b and 40.6 along a, with a harmonic mean of 34.2."]}, "run_times": {"this_property": ["r²SCAN+rVV10 single point with band energies, 5 runs (15 atoms, 5×5×5 k-mesh): from 20 s (bands at 56 k-points) to 52 s (bands at 320 k-points) on 16 vCPUs (AMD EPYC), summing to 3.0 min.", "BoltzTraP2, band interpolation and Boltzmann transport, 3 runs (15 atoms): from 2 s (3 bands, 56 irreducible k-points) to 3 s (3 bands, 366 irreducible k-points) on 4 vCPUs (Intel Xeon), summing to 8 s.", "Together these used 49 vCPU-minutes."]}}